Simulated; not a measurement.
{"formula": "Ba5Cd2Sb4O2", "space_group": "C2/m", "property": "spin–orbit splittings at the band edges", "method": {"name": "r²SCAN with spin–orbit coupling", "program": "dft", "known_error": "In our tests on 11 semiconductors with no atom heavier than tellurium, r²SCAN's split-off energies were typically 5% under the measured ones (in Carrier and Wei, arXiv:cond-mat/0403409), while its gaps are usually too narrow, and its spin splittings have had only one test against measurement (Sakano et al., arXiv:1205.3005)."}, "notes": ["The bands, and so the gap, were made self-consistent with spin–orbit coupling, with no atom moved.", "The crystal has an inversion, which with time reversal keeps every level twofold, so no band's spins are split.", "Coordinates of k are in the reciprocal axes of the conventional cell."], "caution": "The crystal's structure or ground state is in some doubt; see the notes after the results.", "values": {"r²SCAN_gap_without_the_coupling_eV": 0.17, "r²SCAN_gap_with_the_coupling_eV": 0.14, "valence_top_at": "zone-boundary point k = (1, 0, −0.5)", "conduction_bottom_at": "zone-boundary point k = (1, 0, 0)", "valence_spin_splitting_meV": 0, "valence_spin_splitting_coefficient_α_eV_Å": 0, "conduction_spin_splitting_meV": 0, "conduction_spin_splitting_coefficient_α_eV_Å": 0}, "structure": {"cell": {"a": 17.197, "b": 4.945, "c": 12.218, "beta": 132.47}, "sites": [["Ba", "2a", 0, 0, 0], ["Ba", "4i", 0.0268, 0, 0.7043], ["Ba", "4i", 0.3021, 0, 0.6507], ["Cd", "4i", 0.2612, 0, 0.1239], ["Sb", "4i", 0.3649, 0, 0.0097], ["Sb", "4i", 0.3926, 0, 0.4348], ["O", "4i", 0.126, 0, 0.3062]], "relaxed_in": "r²SCAN+rVV10", "starting_structure": "a measured one from the Crystallography Open Database"}, "ground_state": {"method": "r²SCAN+rVV10", "program": "dft", "energy_above_hull_meV_per_atom": 0, "magnetic_order": "none"}, "notes_on_the_results": {"notes": ["Without the coupling, neither edge is a threefold level that lies clear of the other bands, so no split-off energy is given.", "The remaining notes are on the crystal's structure and ground state.", "In r²SCAN+rVV10, a gap as narrow as this crystal's is often half the real one, or less."]}, "run_times": {"this_property": ["r²SCAN single point (13 atoms, 24 k-points): 14 s on 4 vCPUs (AMD EPYC).", "r²SCAN single point (13 atoms, 120 k-points): 10 s on 16 vCPUs (AMD EPYC).", "r²SCAN single point with band energies, 2 runs (13 atoms, 81 k-points): 11 s (bands at 32 k-points) and 22 s (bands at 139 k-points) on 16 vCPUs (AMD EPYC).", "r²SCAN+SOC single point with band energies (13 atoms, 48 k-points, with a search for the band edges over many further k-points): 30 s on 16 vCPUs (AMD EPYC).", "Together these used 20 vCPU-minutes."]}}